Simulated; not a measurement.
{"formula": "HfNiIr", "space_group": "Cmcm", "property": "plasma frequency and Fermi velocity", "method": {"name": "r²SCAN", "program": "The DFT code and BoltzTraP2 26.3.1", "known_error": "In our tests on 28 metals, its plasma frequencies missed the measured ones by 13% in the median and were mostly too high, most of all in the magnets Fe and FeSn, at 1.7 and 2.6 times the measured."}, "notes": ["BoltzTraP2 interpolated the bands from 375 irreducible k-points. The sums over the Fermi surface are at 300 K, without spin–orbit coupling. The plasma frequency is Drude's, unscreened. All electrons are taken to have one mean free path λ, which isn't calculated. Correlations that make electrons heavier are left out."], "caution": "The crystal's structure or ground state is in some doubt; see the notes after the results.", "values": {"plasma_frequency_eV": 4.36, "rms_fermi_velocity_1e5_m_per_s": 4.4, "resistivity_times_mean_free_path_1e-16_ohm_m2": 12.2, "lowest_plasma_frequency_eV": 4.25, "highest_plasma_frequency_eV": 4.54, "resistivity_times_mean_free_path_along_best_axis_1e-16_ohm_m2": 11.6, "resistivity_times_mean_free_path_along_worst_axis_1e-16_ohm_m2": 12.7}, "structure": {"cell": {"a": 3.707, "b": 12.152, "c": 3.953}, "sites": [["Hf", "4c", 0, 0.1007, 0.25], ["Ni", "4c", 0, 0.7493, 0.25], ["Ir", "4c", 0, 0.4106, 0.25]], "relaxed_in": "r²SCAN", "starting_structure": "a calculated one from the Alexandria database"}, "ground_state": {"method": "r²SCAN", "program": "dft", "energy_above_hull_meV_per_atom": 65, "magnetic_order": "none"}, "notes_on_the_results": {"notes": ["The plasma frequency is 4.54 eV along c, 4.29 along b and 4.25 along a, with a root mean square of 4.36. On their own k-mesh, these sums have 0.56 states per eV and atom at the Fermi level.", "The resistivity times λ is 11.6 × 10⁻¹⁶ Ω m² along c, 12.4 along a and 12.7 along b, with a harmonic mean of 12.2.", "The remaining notes are on the crystal's structure and ground state.", "Another structure of this formula, one built by analogy with a form of ZrNiIr, in space group P6_3/mmc, lies 63 meV per atom below the crystal."]}, "run_times": {"this_property": ["r²SCAN single point with band energies, 2 runs (6 atoms, 480 k-points): 35 s (bands at 156 k-points) and 57 s (bands at 320 k-points) on 4 vCPUs (Intel Xeon).", "r²SCAN single point with band energies (6 atoms, 480 k-points, bands at 375 k-points): 5 s on 16 vCPUs (AMD EPYC).", "BoltzTraP2, band interpolation and Boltzmann transport, 2 runs (6 atoms, 6 bands): 6 s (156 irreducible k-points) and 6 s (375 irreducible k-points) on 4 vCPUs (AMD EPYC).", "Together these used 8.3 vCPU-minutes."]}}